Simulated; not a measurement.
{"formula": "Mg14CdZnO16", "space_group": "Pmmm", "property": "surface energy and band edges", "of": {"face": "(1 0 0)", "terminations": ["Mg8O8, with Mg6CdZnO8 at 2.13 Å beneath it as cut", "Mg6CdZnO8, with Mg8O8 at 2.13 Å beneath it as cut"]}, "method": {"name": "r²SCAN on a slab, with HSE06 for the band edges that are marked so", "program": "dft", "known_error": "In our tests on ten faces, ionisation energies were on average 0.4 eV off in HSE06 and 0.8 in r²SCAN, and up to 1.1 and 1.7 too low (MgO), and seven faces' affinities 0.3 and 0.4 eV off on average, and up to 0.9 and 1.2; the surface energy is untested."}, "notes": ["The band edges are the crystal's own, and leave out the face's states in the gap, which either side may hold.", "The cut breaks 19.4 Mg–O (2.13 Å), 1.4 Cd–O (2.13 Å) and 1.4 Zn–O (2.13 Å) bonds per nm², for the two new faces together.", "The slab's two sides differ, so its energy and stress are their means, and any pair of numbers is in the order of the terminations.", "The slab is bare and stoichiometric. A learned potential (PET-OMat) chose its cut and starting positions, from which r²SCAN relaxed it, with its middle held. A reconstruction may have been missed.", "The remaining notes are on the crystal's structure and ground state.", "The gap in r²SCAN is typically 20 to 30% too narrow, by our tests."], "values": {"mean_surface_energy_J_per_m2": 0.96, "ionisation_energy_eV": [4.04, 3.91], "electron_affinity_eV": [0.92, 0.79], "ionisation_energy_hse06_eV": [4.76, 4.59], "electron_affinity_hse06_eV": [0.66, 0.48], "empty_surface_states_below_conduction_bottom_eV": 1.01, "mean_tensile_surface_stress_averaged_over_directions_N_per_m": 3.6, "outer_atoms_move_out_from_slab_middle_A": [{"Mg": -0.05, "O": {"least": -0.04, "greatest": 0.22}}, {"Mg": -0.08, "O": -0.01, "Cd": 0.3, "Zn": -0.02}]}, "structure": {"cell": {"a": 4.261, "b": 8.492, "c": 8.517}, "sites": [["Mg", "1a", 0, 0, 0], ["Mg", "1e", 0, 0.5, 0], ["Mg", "2o", 0.5, 0.2507, 0], ["Mg", "2p", 0.5, 0.2558, 0.5], ["Mg", "2s", 0.5, 0, 0.2448], ["Mg", "2t", 0.5, 0.5, 0.2494], ["Mg", "4u", 0, 0.2529, 0.2471], ["Cd", "1c", 0, 0, 0.5], ["Zn", "1g", 0, 0.5, 0.5], ["O", "1b", 0.5, 0, 0], ["O", "1d", 0.5, 0, 0.5], ["O", "1f", 0.5, 0.5, 0], ["O", "1h", 0.5, 0.5, 0.5], ["O", "2m", 0, 0.2517, 0], ["O", "2n", 0, 0.264, 0.5], ["O", "2q", 0, 0, 0.2352], ["O", "2r", 0, 0.5, 0.2429], ["O", "4v", 0.5, 0.2497, 0.251]], "relaxed_in": "r²SCAN", "starting_structure": "a calculated one from the Alexandria database", "slab": {"atoms": 160, "thickness_A": 21.3, "surface_cell": {"a": 8.49, "b": 8.52, "gamma": 90.0}}}, "ground_state": {"method": "r²SCAN", "program": "dft", "energy_above_hull_meV_per_atom": 37, "magnetic_order": "none"}, "run_times": {"this_property": ["The learned potential PET-OMat, first guess at the structure, which DFT may not use (32 atoms): 11 s on 4 vCPUs (Intel Xeon).", "The learned potential PET-OMat, screening and relaxations of candidate slabs, 4 runs: from 30 s (at most 128 atoms, 1 face) to 3.0 min (at most 128 atoms, 12 faces) on 16 vCPUs, summing to 5.8 min.", "r²SCAN single point, 10 runs (cell with vacuum): from 12 s (64 atoms, 15 k-points) to 98 s (160 atoms, 9 k-points) on 16 vCPUs, summing to 7.6 min.", "r²SCAN single point, 5 runs: from 12 s (32 atoms, 45 k-points) to 43 s (64 atoms, 6 k-points, cell with vacuum) on 4 vCPUs (Intel Xeon), summing to 2.1 min.", "r²SCAN relaxation in a fixed cell, 6 runs (cell with vacuum): from 21 s to 47 s (both of those: 64 atoms, 8 k-points, 6 steps) on 16 vCPUs, summing to 3.2 min.", "r²SCAN single point with band energies, 3 runs (cell with vacuum): from 81 s to 1.8 min (both of those: 96 atoms, 15 k-points, bands at 26 k-points) on 16 vCPUs, summing to 4.7 min.", "r²SCAN single point with band energies (32 atoms, 45 k-points, bands at 1 k-point): 17 s on 4 vCPUs (Intel Xeon).", "HSE06 single point with band energies (32 atoms, 45 k-points, bands at 1 k-point): 46 s on 16 vCPUs (Intel Xeon).", "HSE06 single point, 3 runs (cell with vacuum): from 73 s to 3.1 min (both of those: 64 atoms, 6 k-points) on 16 vCPUs (Intel Xeon), summing to 6.3 min.", "Together these used 7.7 vCPU-hours.", "These runs were for 3 cuts of its faces together."]}}